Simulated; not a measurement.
{"formula": "PtSe2", "space_group": "P-3m1", "property": "Seebeck coefficient against doping and temperature", "of": {"carriers": "holes"}, "method": {"name": "Boltzmann equation at a constant relaxation time, on r²SCAN's bands with spin–orbit coupling and without rVV10", "program": "The DFT code and BoltzTraP2 26.3.1", "known_error": "In our tests on six undoped semimetals at 300 K, it had the wrong sign in four, and missed the measured coefficients by 9 to 177 μV/K. Our only test on a doped crystal whose bands overlap by over 0.1 eV in r²SCAN was Cu₃SbSe₄, which is really a semiconductor, and there it missed measured coefficients by up to 340 μV/K."}, "notes": ["BoltzTraP2 interpolated the bands from 597 k-points that symmetry leaves distinct, and misses further points near the edges by about 1 meV.", "Each mass is that of one parabolic band with as many holes and the same conductivity or Seebeck coefficient. Those are of the holes alone, and count the undoped crystal's own among them.", "The values without an axis are for grains of all orientations side by side.", "While one sign of carrier conducts, the coefficient depends on how the relaxation time changes with energy, and not on its length. The second set of values has scattering in proportion to the density of states, which in doped crystals missed measurements by more, nearly always falling short, and sometimes had the wrong sign. Among undoped semimetals it had the measured sign in CoSi, NbP, NbAs and TaAs, but on r²SCAN's bands not in Fe₂VAl.", "Doping only moves the Fermi level in the static crystal's bands, which is crude at 10²¹ per cm³. Phonon drag and polarons are left out, and whether the crystal can be so doped or so heated isn't calculated."], "caution": "Some of these results are doubtful; see the notes after them.", "values": {"net_doping_per_cm3": [1e+18, 1e+19, 1e+20, 1e+21], "seebeck_coefficient_microvolt_per_K": {"300 K": [-56, -52, -12, 29], "600 K": [-83, -79, -39, 59], "900 K": [-81, -78, -52, 78]}, "seebeck_coefficient_with_scattering_by_density_of_states_microvolt_per_K": {"300 K": [-1, -1, 10, 12], "600 K": [20, 21, 30, 25], "900 K": [29, 30, 36, 36]}, "seebeck_coefficient_by_axis_microvolt_per_K": {"a": {"300 K": [-64, -60, -14, 32], "600 K": [-88, -84, -40, 65], "900 K": [-80, -77, -48, 88]}, "c": {"300 K": [-45, -42, -9, 24], "600 K": [-74, -71, -37, 47], "900 K": [-82, -80, -57, 58]}}, "conductivity_over_relaxation_time_1e18_per_ohm_m_s": {"300 K": [14, 14, 12, 54], "600 K": [21, 21, 20, 53], "900 K": [32, 32, 31, 53]}, "conductivity_over_relaxation_time_by_axis_1e18_per_ohm_m_s": {"a": {"300 K": [12, 12, 10, 54], "600 K": [19, 19, 18, 54], "900 K": [30, 30, 29, 55]}, "c": {"300 K": [18, 18, 16, 53], "600 K": [25, 25, 23, 52], "900 K": [36, 36, 34, 51]}}, "undoped_seebeck_coefficient_microvolt_per_K": {"300 K": -56, "600 K": -83, "900 K": -81}, "undoped_seebeck_coefficient_with_scattering_by_density_of_states_microvolt_per_K": {"300 K": -1, "600 K": 20, "900 K": 29}, "undoped_seebeck_coefficient_by_axis_microvolt_per_K": {"a": {"300 K": -64, "600 K": -88, "900 K": -80}, "c": {"300 K": -45, "600 K": -75, "900 K": -82}}, "undoped_conductivity_over_relaxation_time_1e18_per_ohm_m_s": {"300 K": 14, "600 K": 21, "900 K": 32}, "undoped_conductivity_over_relaxation_time_by_axis_1e18_per_ohm_m_s": {"a": {"300 K": 12, "600 K": 19, "900 K": 30}, "c": {"300 K": 18, "600 K": 25, "900 K": 36}}, "undoped_carriers_of_each_sign_per_cm3": {"300 K": 8.9e+19, "600 K": 1.5e+20, "900 K": 2.5e+20}, "fermi_level_below_the_valence_band_top_eV": {"300 K": [0.12, 0.12, 0.15, 0.42], "600 K": [0.14, 0.14, 0.17, 0.42], "900 K": [0.17, 0.17, 0.19, 0.4]}, "conductivity_mass_in_electron_masses": {"300 K": [0.51, 0.51, 0.51, 0.52], "600 K": [0.51, 0.51, 0.51, 0.53], "900 K": [0.51, 0.51, 0.52, 0.55]}, "seebeck_mass_in_electron_masses": {"300 K": [0.71, 0.71, 0.8, 0.98], "600 K": [0.87, 0.88, 0.91, 1.0], "900 K": [0.96, 0.96, 0.97, 1.1]}, "highest_power_factor_over_relaxation_time_1e10_W_per_m_K2_s": {"300 K": 6.3, "600 K": 18, "900 K": 33}, "doping_at_that_power_factor_per_cm3": {"300 K": 4e+20, "600 K": 9e+20, "900 K": 1e+21}, "seebeck_coefficient_at_that_power_factor_microvolt_per_K": {"300 K": 50, "600 K": 62, "900 K": 78}, "overlap_of_these_bands_eV": 0.19}, "structure": {"cell": {"a": 3.729, "c": 5.271}, "sites": [["Pt", "1a", 0, 0, 0], ["Se", "2d", "1/3", "2/3", 0.2464]], "relaxed_in": "r²SCAN+rVV10", "starting_structure": "a measured one from the Crystallography Open Database"}, "ground_state": {"method": "r²SCAN+rVV10", "program": "dft", "energy_above_hull_meV_per_atom": 0, "magnetic_order": "none"}, "notes_on_the_results": {"notes": ["The undoped crystal's own electrons and holes change the coefficient by 10 μV/K or more up to 10²⁰ per cm³ at 300 K, up to 10²⁰ at 600 K and up to 10²¹ at 900 K, and the second set's often at heavier doping and lower temperature too. Those values, of which some even have their sign reversed, hang on the overlap, and on giving electrons and holes the same relaxation time. r²SCAN can close a real gap. HSE06 gives these bands no gap.", "The bands have an overlap of 0.19 eV, against an overlap of 0.21 eV without spin–orbit coupling. A narrow gap or an overlap can change much with the method, and these results with it.", "Within 0.3 eV of their top, the valence bands have maxima at Γ (one valley).", "If the real crystal has a gap, even HSE06 may leave it too narrow or closed, since the structure was relaxed without one, which can move the bonds that set it.", "The undoped values hang on the overlap, and the coefficient above all on the assumption that electrons and holes have the same relaxation time. At 600 and 900 K the two sets disagree even in its sign, so the bands alone don't settle it.", "The highest power factor is sought among the dopings of 10¹⁷ to 10²¹ per cm³ that give the coefficient the carriers' own sign, and leave the Fermi level within 0.5 eV of the overlap. At 900 K it is still rising at one of those limits. At 300, 600 and 900 K its coefficient is under 100 μV/K in size, so the carriers' own conduction of heat would leave a poor thermoelectric."]}, "run_times": {"this_property": ["r²SCAN single point, 2 runs (3 atoms): 2 s (144 k-points) and 9 s (3,888 k-points) on 4 vCPUs (AMD EPYC).", "r²SCAN single point with band energies, 2 runs (3 atoms, 864 k-points): 3 s (bands at 14 k-points) and 7 s (bands at 389 k-points) on 4 vCPUs (AMD EPYC).", "r²SCAN single point with band energies (3 atoms, 864 k-points, bands at 1,251 k-points): 9 s on 16 vCPUs (Intel Xeon).", "r²SCAN+SOC single point with band energies, 3 runs (3 atoms, 972 k-points): from 20 s (bands at 80 k-points) to 32 s (bands at 293 k-points) on 16 vCPUs (AMD EPYC), summing to 75 s.", "BoltzTraP2, band interpolation and Boltzmann transport (3 atoms, 4 bands, 597 irreducible k-points): 13 s on 4 vCPUs (AMD EPYC).", "BoltzTraP2, band interpolation and search for valleys (3 atoms, 4 bands, 597 irreducible k-points): 11 s on 4 vCPUs (AMD EPYC).", "Together these used 25 vCPU-minutes."]}}